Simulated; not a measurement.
{"formula": "YCuO2", "space_group": "R-3m", "property": "point defect", "of": {"defect": "Y vacancy"}, "method": {"name": "r²SCAN supercell at one k-point, searched from several starting structures in PBEsol, corrected for its size, and set against HSE06's band edges", "program": "VASP 6.6.1, with our DFT code for the band edges and the permittivity, and pydefect 0.10.1 for the correction", "known_error": "This sort of defect wasn't checked systematically, but donors' levels deeper than 0.1 eV were 0.4 eV from measured ones on average, and anion vacancies' 0.6 eV, and localised holes were up to 0.8 eV too deep; formation energies were 0.5 eV off for Schottky and Frenkel pairs, nearly all in halides, and a like calculation of neutral oxygen vacancies was 0.8 eV off."}, "notes": ["Charges from +1 to −3 were calculated, in a supercell of 64 atoms whose images lie 9.9 Å apart. There, at one mean-value k-point, away from Γ, VASP relaxed 16 defect structures with PBEsol, and then, with r²SCAN, the best at each charge that the defect held. A relaxation stops, often at its first step in the second functional, once it is predicted to gain under 4 meV more in the first or 8 meV in the second, and that gain is counted. One that runs out of steps may have up to 50 meV left. The size correction (after Kumagai and Oba) uses a static permittivity of 7.7 to 11.7 by axis.", "At a charge of −1 or above, the vacancy's holes can bond the anions around it in many ways. So further starting structures brought those anions together, or moved one towards the empty site. The most promising new structures, if any, were also relaxed in r²SCAN, and count where it finds them clearly lower. A still lower one isn't ruled out.", "The remaining notes are on the crystal's structure and ground state.", "r²SCAN binds monovalent Cu in oxides too weakly against divalent Cu and the metal, by about 0.1 eV for each Cu atom in our test against measurement. So it makes Cu₂O unstable against CuO and Cu, though the real one is stable.", "r²SCAN puts Cu's and Ag's filled d levels too high, so such a compound's gap is typically 0.8 to 1.5 eV too narrow, and can close."], "caution": "Some of these results are doubtful; see the notes after them.", "values": {"host_band_gap_eV": 3.92, "stable_charges": [-1, -2, -3], "further_charges_may_be_stable": true, "transition_levels": [{"charges": "-1/-2", "above_valence_band_eV": null, "below_conduction_band_eV": null}, {"charges": "-2/-3", "above_valence_band_eV": 1.49, "below_conduction_band_eV": 2.43, "kind": "hole localised at the defect"}], "formation_energy_with_fermi_level_at_valence_band_top_eV": {"-1": null, "-2": 5.95, "-3": 7.44}, "formation_energy_with_fermi_level_in_mid_gap_eV": 1.57, "growth_for_these_energies": {"favours_the_defect": "most", "chemical_potentials_from_elements_at_0_K_eV": {"Y": -7.37}, "in_equilibrium_with": ["the phases into which the crystal would decompose, in its place", "elemental Cu", "solid CuO from the Materials Project", "solid Y₂O₃ from the Materials Project"]}, "unpaired_electrons": {"-2": 1, "-3": 0}, "capture_of_a_carrier": {"charge_before": -2, "captures": "electron", "zero_phonon_line_eV": 2.43, "relaxation_energy_eV": 0.6, "mean_phonon_energy_meV": 61, "huang_rhys_factor": 9.8, "classical_barrier_to_nonradiative_capture_eV": 1.39, "emission_peak_if_radiative_eV": 1.83, "emission_width_at_300_K_eV": 0.5}}, "structure": {"cell": {"a": 3.533, "c": 17}, "sites": [["Y", "3a", 0, 0, 0], ["Cu", "3b", 0, 0, 0.5], ["O", "6c", 0, 0, 0.3936]], "relaxed_in": "r²SCAN", "starting_structure": "a calculated one from the Materials Project"}, "ground_state": {"method": "r²SCAN", "program": "our DFT code", "energy_above_hull_meV_per_atom": 21, "magnetic_order": "none"}, "notes_on_the_results": {"notes": ["Aligned by the mean electrostatic potential, HSE06's valence-band top lies 0.73 eV below r²SCAN's, and its conduction-band bottom 0.23 eV above r²SCAN's, whose gap is 2.95 eV with the supercell's settings. Unless it is said below, a deep level stays put while those edges move, so its depth changes by that edge's shift.", "The level (−1/−2) isn't given: a further hole may well be held like the one before it, but this method can't show how deeply. At the level (−2/−3) the hole is localised on a single Cu (one with 2 O neighbours). Its energy is taken from the orbital that it empties, in the distorted cell with that orbital filled, since r²SCAN would spread it out, and moves with the valence-band top from r²SCAN to HSE06. It isn't known whether the defect can turn positive.", "At a charge of −3, its 6 nearest O (at first 2.28 Å away) move about 0.35 Å outwards. At a charge of −2 the defect has the localised hole. 67% of its orbital is on one Cu, with 24% in all on two O nearby. The Cu's 2 bonds to O, of 1.77 to 1.81 Å, shorten by 0.05 Å.", "These energies put the crystal 21 meV per atom above its competing phases of other formulas, which is within the functional's error, so it is taken as level with them, which narrows the chemical potentials' range or fixes them.", "At a charge of −2 the defect can capture an electron from the conduction-band bottom, which frees 2.43 eV. The atoms then move, by 2.1 amu^½ Å in mass-weighted distance, and give 0.60 eV to phonons, so the emission peaks at 1.83 eV. Of that relaxation, 0.26 eV is the correction for the cell's size, mostly for the ions' polarisation beyond it. The motion and its forces are only those within the cell. By the forces that set off that motion, the phonons' mean energy is 61 meV, and so the Huang–Rhys factor is 9.8. That makes the band 0.45 eV wide at half its height in the cold, and 0.50 eV at 300 K. The two states' parabolas cross 1.4 eV up, which is the classical barrier to capture without light. Any error in HSE06's gap passes into these energies. Stiff modes rule the phonons' mean energy, so the Huang–Rhys factor is a lower bound. The electron is taken from its band's edge, though by this method it first traps itself in this crystal, by perhaps 0.69 eV, which would lower the zero-phonon line by as much. In our tests in GaN, this method's emission peaks were 0.15 to 0.9 eV too low.", "These further numbers aren't settled. A state at a charge of −1 isn't counted, since this method can't put a further, loosely held hole on the same footing as the trapped first one. If it is counted, then by r²SCAN's own states, at −1, −2 and −3, without the trapped one, (−1/−2) lies 0.25 eV above the valence-band top. A carrier in a wide orbital is counted from its band edge there, and moves with it from r²SCAN to HSE06. The energy of so spread a hole depends on the cell. At its one k-point, the perfect crystal's highest filled level lies 0.06 eV below the valence-band top.", "With the Fermi level at the valence-band top, Cu on Y's site and a distant vacancy of Cu together cost 1.6 eV less, so there this vacancy may turn into such a pair. By this method a hole also traps itself in the perfect crystal, by 0.17 eV, so no more than the rest of its depth binds it to the defect. Whether a charge more positive than −1 is stable isn't known, since that turns on an energy that this method can't give.", "These numbers aren't settled, and are only for information. With the Fermi level at the valence-band top, the formation energy came out at 5.46 eV or less at a charge of 0 and 5.70 eV or less at −1. A bound isn't a run's energy, but that of the next charge with a weakly bound carrier added.", "O₂ is taken as no richer than at 1000 K and 1 bar, and all else is at 0 K. With the Fermi level less than 1.44 eV below the conduction-band bottom its energy is below zero, so it would form until it had pushed the Fermi level back.", "The size correction reaches 2.2 eV, so the energy at a charge of −3 is less sure. HSE06 often makes so wide a gap too narrow, by a few tenths of an eV or, in the widest, by over 2 eV, so levels may lie further from one edge or both than is given, and one just inside the true gap may be missed. The edges' error also passes into the formation energies of charged states, and of those with a shallow or localised carrier.", "Another form of this crystal is 1 meV per atom lower, so this one may be unstable to a distortion that this supercell can't hold."]}, "run_times": {"this_property": ["Our DFT code, r²SCAN single point (4 atoms, 196 k-points): 4 s on 4 vCPUs (AMD EPYC).", "Our DFT code, HSE06 single point with band energies, 2 runs (4 atoms, 196 k-points): 15 s (bands at 1 k-point) and 17 s (bands at 3 k-points) on 16 vCPUs (AMD EPYC).", "Our DFT code, r²SCAN single point with band energies (4 atoms, 320 k-points, bands at 4 k-points): 4 s on 4 vCPUs (AMD EPYC).", "Our DFT code, r²SCAN DFPT Γ-point phonons, permittivity and Born charges with their ground state (4 atoms, 256 k-points, further k-points of its own for the field's response): 19 s on 4 vCPUs (AMD EPYC).", "pydefect, finite-size charge corrections, 21 runs: 2 to 5 s each on 4 vCPUs (AMD EPYC), summing to 62 s.", "Its runs, timed or not, include those on the perfect crystal, and any on an element, but not those behind its hull of competing phases."]}}